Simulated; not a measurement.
{"formula": "Zr6CrTe2", "space_group": "P-62m", "property": "plasma frequency and Fermi velocity", "method": {"name": "r²SCAN", "program": "The DFT code and BoltzTraP2 26.3.1", "known_error": "In our tests on 28 metals, its plasma frequencies missed the measured ones by 13% in the median and were mostly too high, most of all in the magnets Fe and FeSn, at 1.7 and 2.6 times the measured."}, "notes": ["BoltzTraP2 interpolated the bands from 255 irreducible k-points. The sums over the Fermi surface are at 300 K, without spin–orbit coupling. The plasma frequency is Drude's, unscreened. All electrons are taken to have one mean free path λ, which isn't calculated. Correlations that make electrons heavier are left out.", "These are the figures of the magnetic order that is given, and can change much with that order.", "The remaining notes are on the crystal's structure and ground state.", "r²SCAN can give a metal moments that are too large, or that the real one lacks, and can choose the wrong order.", "r²SCAN puts the magnetic metals Cr, Fe and Co too low in energy beside many of their compounds, so this crystal's energy above the hull may be too high."], "values": {"plasma_frequency_eV": 2.04, "rms_fermi_velocity_1e5_m_per_s": 2.28, "resistivity_times_mean_free_path_1e-16_ohm_m2": 29.6, "lowest_plasma_frequency_eV": 1.3, "highest_plasma_frequency_eV": 3.02, "resistivity_times_mean_free_path_along_best_axis_1e-16_ohm_m2": 14.6, "resistivity_times_mean_free_path_along_worst_axis_1e-16_ohm_m2": 61.0}, "structure": {"cell": {"a": 7.768, "c": 3.755}, "sites": [["Zr", "3f", 0.4065, 0, 0], ["Zr", "3g", 0.7561, 0, 0.5], ["Cr", "1a", 0, 0, 0], ["Te", "2d", "1/3", "2/3", 0.5]], "relaxed_in": "r²SCAN", "starting_structure": "a calculated one from the Alexandria database"}, "ground_state": {"method": "r²SCAN", "program": "dft", "energy_above_hull_meV_per_atom": 25, "magnetic_order": "antiferromagnetic"}, "notes_on_the_results": {"notes": ["The plasma frequency is 1.30 eV in the ab plane and 3.02 along c, with a root mean square of 2.04. On their own k-mesh, these sums have 0.67 states per eV and atom at the Fermi level.", "The resistivity times λ is 61.0 × 10⁻¹⁶ Ω m² in the ab plane and 14.6 along c, with a harmonic mean of 29.6."]}, "run_times": {"this_property": ["r²SCAN single point with band energies, 5 runs (18 atoms, 312 k-points, spin-polarised): from 70 s (bands at 48 k-points) to 3.9 min (bands at 320 k-points) on 16 vCPUs (AMD EPYC), summing to 13 min.", "BoltzTraP2, band interpolation and Boltzmann transport, 3 runs (18 atoms, 26 bands): from 4 s (255 irreducible k-points) to 5 s (112 irreducible k-points) on 4 vCPUs (AMD EPYC), summing to 14 s.", "Together these used 3.5 vCPU-hours."]}}